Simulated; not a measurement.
{"formula": "ZnSe", "space_group": "F-43m", "property": "relaxed structure and ground state", "method": {"name": "PBEsol", "program": "dft", "in_general": "The crystal is relaxed with density functional theory in a plane-wave PAW code, using PBEsol, a GGA functional, with spin. DFT starts from a learned potential's guess (PET-MAD or PET-OMat) where that lies near the starting structure, and from the starting structure too where the guess goes far. A few collinear magnetic orders are tried wherever a moment survives, and the relaxation keeps the starting symmetry unless such an order lowers it. All this is at 0 K, for perfectly ordered crystals, without zero-point energy, spin–orbit coupling, a Hubbard U or long-range dispersion forces."}, "values": {"volume_Å3_per_atom": 22.35, "density_g_per_cm3": 5.36, "formation_energy_eV_per_atom": -0.672, "band_gap_eV": 1.24, "least_direct_gap_eV": 1.24, "magnetic_order": "none"}, "structure": {"cell": {"a": 5.634}, "sites": [["Zn", "4a", 0, 0, 0], ["Se", "4c", 0.25, 0.25, 0.25]], "relaxed_in": "PBEsol", "starting_structure": "a measured one from the Crystallography Open Database", "before_relaxation": {"space_group": "F-43m", "cell": {"a": 5.668}, "sites": [["Zn", "4a", 0, 0, 0], ["Se", "4c", 0.25, 0.25, 0.25]]}}, "measured": ["Measured at an unlisted temperature: a = 5.668 Å (Wyckoff, Crystal Structures, volume 1, 1963; COD 9008857). The relaxed volume is 1.8% smaller."], "notes_on_the_results": {"notes": ["Relaxed ZnSe: space group F-43m, 2 atoms in the primitive cell, 22.35 Å³ per atom, 5.36 g/cm³", "Neighbours: Zn has 4 Se at 2.44 Å [ZnSe₄ tetrahedron]. Se has 4 Zn at 2.44 Å. The shortest Zn–Zn distance is 3.98 Å.", "Formation energy: −0.672 eV per atom, from hcp Zn (space group P6_3/mmc) and trigonal Se (space group P3_121).", "Magnetism: no moments survive from a start with parallel spins.", "Band gap (PBEsol): 1.24 eV, direct, at Γ."]}, "run_times": {"this_calculation": ["PBEsol single point, 2 runs (2 atoms): 1 s (6×6×6 k-mesh, spin-polarised) and 1 s (1,024 k-points) on 4 vCPUs (Intel Xeon).", "PBEsol relaxation (2 atoms, 6×6×6 k-mesh, 4 steps): 3 s on 4 vCPUs (Intel Xeon).", "PBEsol single point with band energies, 2 runs (2 atoms, 6×6×6 k-mesh): 1 s (bands at 68 k-points) and 2 s (bands at 2 k-points) on 4 vCPUs (Intel Xeon).", "Together these used 32 vCPU-seconds."]}}